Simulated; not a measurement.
{"formula": "Sc2SnTe4", "space_group": "C2/m", "property": "Mössbauer parameters", "of": {"nucleus": "119Sn"}, "method": {"name": "r²SCAN+rVV10", "program": "dft", "known_error": "In our tests its isomer shifts missed 27 measured ones by 0.12 mm/s on average, and its splittings were typically a quarter off, and too large for tin(II)."}, "notes": ["The parameters are for atoms at rest. Velocities are for the γ ray of 23.87 keV. The splitting has the sign of eQVzz, for the excited level's tabulated quadrupole moment Q of −132 mb (Stone, IAEA, INDC(NDS)-0833, 2021).", "The isomer shift is against CaSnO₃ or SnO₂, from the density at the nucleus by a straight line that is fitted to the measured shifts of 27 sites. How well it ranks similar crystals hasn't been tested.", "Spin–orbit coupling is left out, which can move the gradients at and beside Sn and Te. In our tests it moved some heavy elements' by next to nothing, and Bi's in Bi₂Se₃ by over half."], "caution": "The crystal's structure or ground state is in some doubt; see the notes after the results.", "structure": {"cell": {"a": 16.125, "b": 4.199, "c": 7.226, "beta": 114.55}, "sites": [["Sc", "4i", 0.259, 0, 0.278], ["Sn", "2a", 0, 0, 0], ["Te", "4i", 0.129, 0, 0.4681], ["Te", "4i", 0.3565, 0, 0.0145]], "relaxed_in": "r²SCAN+rVV10", "starting_structure": "a calculated one from the Alexandria database"}, "values": {"sites": {"Sn": {"isomer_shift_mm_per_s": 3.76, "quadrupole_splitting_mm_per_s": -0.1, "Vzz_1e21_V_per_m2": 1.14, "asymmetry": 0.26, "Vzz_axis": "at 51° to its shortest bond (to Te)"}}}, "ground_state": {"method": "r²SCAN+rVV10", "program": "dft", "energy_above_hull_meV_per_atom": 44, "magnetic_order": "none"}, "notes_on_the_results": {"notes": ["By Löwdin's projections, Sn's valence shell holds 1.91 s and 1.84 p electrons, of which the p orbital along the axis of Vzz holds 0.60 electrons, and the two across it 0.62 each on average. These counts move charge from anions to cations, so they compare only between sites with like neighbours, and to about 0.03 electron. In our tests an imbalance of under 0.2 electron followed the gradient poorly. In a few test crystals an s electron was worth about +3.6 mm/s of shift, and a p electron −0.4.", "The remaining notes are on the crystal's structure and ground state.", "In r²SCAN+rVV10, a gap as narrow as this crystal's is often half the real one, or less."]}, "run_times": {"this_property": ["r²SCAN+rVV10 single point with electric field gradients, 2 runs (7 atoms): 21 s (1,800 k-points) and 22 s (972 k-points) on 16 vCPUs (AMD EPYC).", "r²SCAN+rVV10 single point (7 atoms, 432 k-points): 16 s on 16 vCPUs (AMD EPYC).", "Together these used 16 vCPU-minutes."]}}